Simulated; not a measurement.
{"formula": "Zr2Co", "space_group": "I4/mcm", "property": "a calculation that gave no result", "of": "relaxed structure and ground state", "method": {"name": "AM05", "program": "VASP 6.6.1", "in_general": "The crystal is relaxed with density functional theory in VASP, a plane-wave PAW code, using AM05, a GGA functional, with spin. DFT starts from a learned potential's guess (PET-MAD or PET-OMat) where that lies near the starting structure, and from the starting structure too where the guess goes far. A few collinear magnetic orders are tried wherever a moment survives, and the relaxation keeps the starting symmetry unless such an order lowers it. All this is at 0 K, for perfectly ordered crystals, without zero-point energy, spin–orbit coupling, a Hubbard U or long-range dispersion forces. VASP gives the energies, forces and stresses, and our own optimiser moves the atoms and the cell, with the stress corrected for the finite cutoff."}, "notes": ["Its times may leave out other runs that it had begun."], "structure": {"relaxed_in": null, "starting_structure": "a measured one from the Crystallography Open Database", "before_relaxation": {"space_group": "I4/mcm", "cell": {"a": 6.364, "c": 5.518}, "sites": [["Zr", "8h", 0.1704, 0.6704, 0], ["Co", "4a", 0, 0, 0.25]]}}, "notes_on_the_results": {"notes": ["The electrons did not reach self-consistency."]}, "run_times": {"this_calculation": ["VASP, AM05 single point, with its SCF unconverged, 2 runs (6 atoms, 45 k-points, spin-polarised, light settings): 9.7 to 11 min each on 16 vCPUs (AMD EPYC).", "VASP, check of an input that wasn't run, unfinished: 1 s on 16 vCPUs (AMD EPYC).", "Together these used 5.5 vCPU-hours."]}}